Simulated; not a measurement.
{"formula": "HgFeHF6", "space_group": "P1", "property": "magnetic ordering temperature, exchange couplings and magnons", "method": {"name": "r²SCAN+U (U = 2.5 eV on Fe) fit to collinear orders' energies, with a classical Monte Carlo", "program": "The DFT code and UppASD 6.0.2", "known_error": "On oxides and fluorides with a U it was mostly too low, and came within a quarter of the measured ordering temperature for 7 of 9 in our first test but only 1 of 11 in a second, where it gave 0.1 to 2 times the measured one, and it was far too high for a ferromagnetic iodide."}, "notes": ["The couplings are from the energies of collinear orders, with the relaxed crystal held. 30 runs were made, in cells of up to 36 atoms. The k-meshes have 24 to 56 points.", "The magnons are from linear spin-wave theory without anisotropy.", "The Curie–Weiss temperature is much rougher than an ordering temperature, and can have the wrong sign where couplings compete.", "A coupling's neighbours are the number of such pairs that an atom of its first site has, on average.", "With the same couplings, quantum spins S would have mean-field and Curie–Weiss temperatures (S + 1)/S times as large as these classical ones.", "With a U the couplings and magnons may still be too strong. Classical spins order too low, which can hide that in the temperature.", "The values leave out spin–orbit coupling.", "The remaining notes are on the crystal's structure and ground state.", "In our tests on five chlorides and bromides, the gap in r²SCAN with a U was up to 1.5 eV too narrow. We have tested no fluoride, whose gap may be several eV too narrow.", "r²SCAN+U can choose the wrong magnetic order, or give one to a crystal that really has none."], "caution": "Some of these results are doubtful; see the notes after them.", "values": {"neel_temperature_K": null, "mean_field_temperature_K": 14, "curie_weiss_temperature_K": -18, "model_keeps_the_order": true, "magnon_bandwidth_meV": 1.9, "fastest_magnon_speed_km_per_s": 1.1, "slowest_magnon_speed_km_per_s": 0.14, "mean_spins_with_what_they_induce_μB": {"Fe": 5.0}, "chief_couplings": [{"pair": "Fe–Fe", "distance_Å": 4.72, "neighbours": 2, "spins": "opposed", "J_meV": -0.37}, {"pair": "Fe–Fe", "distance_Å": 5.05, "neighbours": 2, "spins": "opposed", "J_meV": -0.55}, {"pair": "Fe–Fe", "distance_Å": 5.19, "neighbours": 2, "spins": "parallel", "J_meV": -0.27}, {"pair": "Fe–Fe", "distance_Å": 5.46, "neighbours": 2, "spins": "opposed", "J_meV": -0.61}, {"pair": "Fe–Fe", "distance_Å": 6.79, "neighbours": 2, "spins": "parallel", "J_meV": -0.11}, {"pair": "Fe–Fe", "distance_Å": 7.03, "neighbours": 2, "spins": "parallel", "J_meV": 0.2}, {"pair": "Fe–Fe", "distance_Å": 7.12, "neighbours": 2, "spins": "opposed", "J_meV": -0.55}, {"pair": "Fe–Fe", "distance_Å": 7.21, "neighbours": 2, "spins": "parallel", "J_meV": 0.01}, {"pair": "Fe–Fe", "distance_Å": 7.36, "neighbours": 2, "spins": "opposed", "J_meV": 0.0}, {"pair": "Fe–Fe", "distance_Å": 7.66, "neighbours": 2, "spins": "parallel", "J_meV": -0.07}, {"pair": "Fe–Fe", "distance_Å": 8.28, "neighbours": 2, "spins": "opposed", "J_meV": -0.01}, {"pair": "Fe–Fe", "distance_Å": 8.79, "neighbours": 2, "spins": "parallel", "J_meV": 0.0}]}, "structure": {"cell": {"a": 4.718, "b": 5.051, "c": 5.189, "alpha": 91.93, "beta": 113.26, "gamma": 91.92}, "sites": [["Hg", "1a", 0, 0, 0], ["Fe", "1a", 0.3388, 0.4671, 0.6517], ["H", "1a", 0.8023, 0.7088, 0.4515], ["F", "1a", -0.0005, 0.2538, 0.636], ["F", "1a", 0.3218, 0.7233, 0.9303], ["F", "1a", 0.3369, 0.2816, 0.3307], ["F", "1a", 0.6224, 0.2735, 0.9354], ["F", "1a", 0.635, 0.7312, 0.5961], ["F", "1a", 0.9711, 0.7007, 0.3694]], "relaxed_in": "r²SCAN+U (U = 2.5 eV on Fe)", "starting_structure": "a calculated one from the Alexandria database"}, "ground_state": {"method": "r²SCAN+U", "program": "dft", "energy_above_hull_meV_per_atom": 68, "magnetic_order": "antiferromagnetic"}, "notes_on_the_results": {"notes": ["Some of its fitted couplings may be false, so none of these values can be relied on.", "They are fitted to E = −Σ J e·e over pairs of unit vectors, so a positive J favours parallel spins. There are 12 couplings, out to 8.8 Å, which take in those of longer bonds. The fit misses the energies by 0.00 meV per spin, where those energies span 4.2 meV per spin.", "All of one atom's couplings add up to: Fe +3.71 meV. In such a sum each counts as positive where it favours this order. In the model, parallel spins lie 4.2 meV per spin above this order, with the structure held.", "In the model this order is stable against every small turn, so no spiral, canting or other order lies lower.", "In a classical Monte Carlo (UppASD) it orders at 9.8 K, against 14 K in mean field. In one direction the order has next to no stiffness, so the Monte Carlo's figure depends much on the shape of the sample that was simulated, and isn't given as a value.", "The fit has strong couplings of opposite signs at about 7.0 Å. They may stand in for a longer bond that it lacks, in which case its ordering temperature and magnons may be far off."]}, "run_times": {"this_property": ["r²SCAN+U single point, 30 runs (spin-polarised): from 8 s (18 atoms, 50 k-points) to 42 s (36 atoms, 24 k-points) on 16 vCPUs (Intel Xeon), summing to 11 min.", "UppASD, classical Heisenberg Monte Carlo temperature scan with the model's ground state and spin waves (2 spins and 24 couplings per cell, supercells of some thousands of spins): 29 s on 16 vCPUs (AMD EPYC).", "Together these used 2.9 vCPU-hours."]}}